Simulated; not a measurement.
{"formula": "Na2Tl3Br5", "space_group": "C2/m", "property": "orbital make-up of the electronic states", "method": {"name": "r²SCAN+rVV10, with Löwdin's projections of the states", "program": "our DFT code", "known_error": "In our tests on 61 crystals, our DFT code and VASP agreed within 0.05 eV on a centre and 1 point on a share nine times in ten, but another choice of orbitals often changes a share by 10 to 60% of itself, and typically moves a centre by 0.1 eV, or by 0.3 for an early metal's d and 0.7 for a metal's p."}, "notes": ["Our DFT code projects the states on free atoms' orbitals, made orthogonal by Löwdin's method, and our own script averages over energy, so counts and shares are approximate.", "A shell's centre is the mean energy of the middle 80% of its filled states, over all its element's atoms, and its marks are the means around their 10% and 90% points. Its count includes its share of the bonds, so a formally empty shell has one too.", "Energies are from the valence-band top, and states are counted down to −17 eV. A shell may have gaps between its marks, so its centre is a mean and needn't be a level. Weight in a distant band can pull a mark far out, and the centre too.", "The shares of the highest filled and the lowest empty state are means over any states that are degenerate with them. Those within 0.3 eV can differ, since a flatter band nearby can outweigh that state.", "The rest of the states lies in shells that aren't named, such as most elements' outer s, or in no orbital, as between the atoms. Most metals' empty p shells aren't projected on, so their neighbours' counts and shares take in part of that weight.", "These states are calculated without spin–orbit coupling, which would split Br 4p and Tl 6p.", "The remaining notes are on the crystal's structure and ground state.", "Without spin–orbit coupling, the gap in r²SCAN+rVV10 of a halide of Tl or Pb is typically about 10% too narrow.", "With spin–orbit coupling a gap in r²SCAN+rVV10 is usually too narrow, so it needn't be nearer the real one than the gap without."], "values": {"filled_shells": {"Tl 6s": {"electrons_per_atom": 1.9, "centre_eV": -3.72, "lower_mark_eV": -5.1, "upper_mark_eV": -0.5}, "Tl 6p": {"electrons_per_atom": 0.9, "centre_eV": null, "lower_mark_eV": null, "upper_mark_eV": -1.5}, "Br 4p": {"electrons_per_atom": 5.5, "centre_eV": -1.86, "lower_mark_eV": -3.2, "upper_mark_eV": -0.8}}, "shares_within_0.3_eV_of_the_valence_band_top_percent": {"Br 4p": 67, "Tl 6s": 30, "Tl 6p": 2, "the rest": 1}, "shares_within_0.3_eV_of_the_conduction_band_bottom_percent": {"Tl 6p": 79, "Br 4p": 8, "Tl 6s": 1, "the rest": 11}, "shares_of_the_highest_filled_state_percent": {"Br 4p": 71, "Tl 6s": 27, "Tl 6p": 1, "the rest": 1}, "shares_of_the_lowest_empty_state_percent": {"Tl 6p": 80, "Br 4p": 7, "Tl 6s": 1, "the rest": 12}}, "structure": {"cell": {"a": 14.566, "b": 4.418, "c": 11.374, "beta": 120.82}, "sites": [["Na", "4i", 0.4001, 0, 0.5876], ["Tl", "2a", 0, 0, 0], ["Tl", "4i", 0.214, 0, 0.7976], ["Br", "2c", 0, 0, 0.5], ["Br", "4i", 0.1933, 0, 0.3294], ["Br", "4i", 0.4136, 0, 0.133]], "relaxed_in": "r²SCAN+rVV10", "starting_structure": "a calculated one from the Alexandria database"}, "ground_state": {"method": "r²SCAN+rVV10", "program": "our DFT code", "energy_above_hull_meV_per_atom": 33, "magnetic_order": "none"}, "notes_on_the_results": {"notes": ["Part of Tl 6p lies far down, among the s bands, which pull its lower mark down to −14.1 eV, and can pull its centre too, which comes out at −4.13 eV, so neither is given as a value."]}, "run_times": {"this_property": ["Our DFT code, r²SCAN+rVV10 single point with density of states (10 atoms, 6×6×6 k-mesh, 14×14×14 k-mesh for the density of states): 1.9 min on 16 vCPUs (Intel Xeon)."]}}